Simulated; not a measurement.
{"formula": "LaAu11Sn", "space_group": "C2/m", "property": "plasma frequency and Fermi velocity", "method": {"name": "r²SCAN", "program": "The DFT code and BoltzTraP2 26.3.1", "known_error": "In our tests on 28 metals, its plasma frequencies missed the measured ones by 13% in the median and were mostly too high, most of all in the magnets Fe and FeSn, at 1.7 and 2.6 times the measured."}, "notes": ["BoltzTraP2 interpolated the bands from 1845 irreducible k-points. The sums over the Fermi surface are at 300 K, without spin–orbit coupling. The plasma frequency is Drude's, unscreened. All electrons are taken to have one mean free path λ, which isn't calculated. Correlations that make electrons heavier are left out."], "structure": {"cell": {"a": 5.555, "b": 12.773, "c": 7.767, "beta": 111.17}, "sites": [["La", "2a", 0, 0, 0], ["Au", "2c", 0, 0, 0.5], ["Au", "4e", 0.25, 0.25, 0], ["Au", "8j", 0.105, 0.3926, 0.2124], ["Au", "8j", 0.1666, 0.1774, 0.338], ["Sn", "2d", 0, 0.5, 0.5]], "relaxed_in": "r²SCAN", "starting_structure": "a calculated one from the Alexandria database"}, "values": {"plasma_frequency_eV": 4.19, "rms_fermi_velocity_1e5_m_per_s": 6.73, "resistivity_times_mean_free_path_1e-16_ohm_m2": 20.0, "lowest_plasma_frequency_eV": 3.75, "highest_plasma_frequency_eV": 4.66, "resistivity_times_mean_free_path_along_best_axis_1e-16_ohm_m2": 17.1, "resistivity_times_mean_free_path_along_worst_axis_1e-16_ohm_m2": 23.6}, "ground_state": {"method": "r²SCAN", "program": "dft", "energy_above_hull_meV_per_atom": 49, "magnetic_order": "none"}, "notes_on_the_results": {"notes": ["The plasma frequency is 4.66 eV along b, 4.13 at 5° from [10−1] and 3.75 at 15° from [101], with a root mean square of 4.19. On their own k-mesh, these sums have 0.29 states per eV and atom at the Fermi level.", "The resistivity times λ is 17.1 × 10⁻¹⁶ Ω m² along b, 20.4 at 4° from [10−1] and 23.6 at 16° from [101], with a harmonic mean of 20.0."]}, "run_times": {"this_property": ["r²SCAN single point with band energies, 9 runs (13 atoms, 192 k-points): from 21 s to 54 s (both of those: bands at 615 k-points) on 16 vCPUs, summing to 6.5 min.", "BoltzTraP2, band interpolation and Boltzmann transport, 4 runs (13 atoms): from 6 s (5 bands, 110 irreducible k-points) to 19 s (5 bands, 1,845 irreducible k-points) on 4 vCPUs (AMD EPYC), summing to 40 s.", "Together these used 1.8 vCPU-hours."]}}